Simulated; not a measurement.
{"formula": "Hf2ZrRhAu2Al3", "space_group": "Amm2", "property": "plasma frequency and Fermi velocity", "method": {"name": "r²SCAN", "program": "The DFT code and BoltzTraP2 26.3.1", "known_error": "In our tests on 28 metals, its plasma frequencies missed the measured ones by 13% in the median and were mostly too high, most of all in the magnets Fe and FeSn, at 1.7 and 2.6 times the measured."}, "notes": ["BoltzTraP2 interpolated the bands from 225 irreducible k-points. The sums over the Fermi surface are at 300 K, without spin–orbit coupling. The plasma frequency is Drude's, unscreened. All electrons are taken to have one mean free path λ, which isn't calculated. Correlations that make electrons heavier are left out."], "structure": {"cell": {"a": 4.11, "b": 11.663, "c": 6.689}, "sites": [["Hf", "4d", 0, 0.2047, 0], ["Zr", "2a", 0, 0, 0.3835], ["Rh", "2a", 0, 0, 0.8001], ["Au", "4e", 0.5, 0.1686, 0.2945], ["Al", "2b", 0.5, 0, 0.0362], ["Al", "4e", 0.5, 0.1192, 0.6749]], "relaxed_in": "r²SCAN", "starting_structure": "a calculated one from the Open Quantum Materials Database"}, "values": {"plasma_frequency_eV": 2.94, "rms_fermi_velocity_1e5_m_per_s": 3.92, "resistivity_times_mean_free_path_1e-16_ohm_m2": 24.9, "lowest_plasma_frequency_eV": 2.15, "highest_plasma_frequency_eV": 4.04, "resistivity_times_mean_free_path_along_best_axis_1e-16_ohm_m2": 12.4, "resistivity_times_mean_free_path_along_worst_axis_1e-16_ohm_m2": 51.2}, "ground_state": {"method": "r²SCAN", "program": "dft", "energy_above_hull_meV_per_atom": 0, "magnetic_order": "none"}, "notes_on_the_results": {"notes": ["The plasma frequency is 4.04 eV along a, 2.21 along b and 2.15 along c, with a root mean square of 2.94. On their own k-mesh, these sums have 0.38 states per eV and atom at the Fermi level.", "The resistivity times λ is 12.4 × 10⁻¹⁶ Ω m² along a, 50.1 along b and 51.2 along c, with a harmonic mean of 24.9."]}, "run_times": {"this_property": ["r²SCAN single point with band energies (9 atoms, 288 k-points, bands at 96 k-points): 33 s on 4 vCPUs (AMD EPYC).", "r²SCAN single point with band energies, 2 runs (9 atoms, 288 k-points): 14 s (bands at 225 k-points) and 25 s (bands at 320 k-points) on 16 vCPUs (AMD EPYC).", "BoltzTraP2, band interpolation and Boltzmann transport, 2 runs (9 atoms): 3 s (5 bands, 96 irreducible k-points) and 4 s (6 bands, 225 irreducible k-points) on 4 vCPUs (AMD EPYC).", "Together these used 13 vCPU-minutes."]}}